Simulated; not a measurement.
{"material": "amorphous Al₄₅Si₃₀Y₂₅ oxide", "nominal_atomic_percent": {"Al": 16.98, "O": 62.26, "Si": 11.32, "Y": 9.43}, "how_its_cells_were_made": "The learned potential PET-MAD-S 1.6 cooled 6 melts of about 98 atoms (starting temperature 3700 to 4200 K) at 82 to 93 K/ps, with its pressure corrected to DFT's, to 45% of their starting temperature, and then to 300 K in a few ps. VASP, in r²SCAN+rVV10 without spin, then relaxed each glass's atoms and volume at 0 K. Springs kept the hot anions from pairing. So fast a quench leaves more disorder than a real glass has, and the composition may really crystallise or unmix.", "cell": "Number 1 of 6. One cell's values scatter about the glass's.", "atoms_in_the_cell": {"Al": 17, "O": 61, "Si": 11, "Y": 9}, "structure": {"method": "A learned potential's quench, last relaxed in r²SCAN+rVV10 by our DFT code.", "cubic_cell_side_angstrom": 10.77, "positions_angstrom": {"Al": [[1.75, 4.15, 7.68], [2.38, 8.39, 2.05], [2.95, 9.77, 5.22], [4.91, 4.75, 3.23], [0.54, 6.46, 8.82], [9.02, 7.4, 3.77], [8.68, 2.67, 1.2], [6.39, 0.88, 0.97], [1.75, 3.5, 2.6], [10.38, 5.64, 1.06], [6.36, 8.84, 0.16], [9.6, 5.15, 6.45], [2.79, 5.72, 1.6], [1.98, 7.66, 7.06], [4.73, 1.5, 9.24], [0.02, 2.54, 8.74], [4.68, 3.61, 7.11]], "O": [[9.23, 4.31, 1.19], [6.2, 0.92, 2.7], [10.6, 10.46, 7.08], [9.31, 6.19, 5.1], [2.79, 6.95, 3.06], [9.09, 2.51, 8.61], [5.3, 5.83, 1.8], [2.62, 9.24, 6.9], [7.14, 7.21, 0.39], [7.3, 10.27, 0.45], [1.16, 3.81, 9.46], [2.73, 7.22, 0.66], [4.17, 8.45, 4.72], [4.66, 8.75, 10.46], [10.23, 6.37, 10.16], [7.07, 1.46, 5.11], [3.4, 9.84, 1.74], [6.01, 3.47, 3.56], [2.47, 10.32, 10.11], [2.12, 0.69, 5.76], [0.19, 0.46, 3.27], [6.22, 4.36, 6.59], [2.35, 2.23, 3.8], [9.96, 6.52, 2.5], [4.15, 0.26, 4.58], [7.54, 6.42, 3.04], [3.31, 4.36, 2.66], [5.99, 8.46, 2.07], [4.74, 0.0, 8.29], [6.57, 6.94, 6.34], [3.13, 2.21, 9.42], [2.24, 6.84, 8.62], [6.24, 9.5, 6.46], [1.19, 4.97, 1.47], [6.06, 6.08, 8.75], [6.67, 8.89, 9.02], [0.25, 3.55, 3.55], [9.49, 9.19, 9.22], [9.28, 3.53, 5.77], [4.64, 5.81, 4.57], [4.03, 2.62, 5.87], [2.4, 6.72, 5.7], [3.35, 4.64, 10.74], [4.82, 0.63, 0.11], [8.29, 2.5, 2.96], [1.97, 2.52, 1.01], [5.58, 2.64, 8.29], [8.34, 5.55, 7.68], [1.01, 2.6, 7.22], [9.97, 8.84, 4.01], [1.83, 9.25, 3.98], [9.76, 1.39, 0.8], [7.26, 2.18, 0.27], [0.33, 5.25, 7.47], [0.4, 1.01, 9.47], [3.4, 4.59, 7.74], [0.24, 7.85, 7.62], [0.76, 9.17, 1.77], [7.32, 0.48, 8.09], [8.63, 8.44, 6.99], [7.56, 8.53, 4.5]], "Si": [[6.87, 2.11, 3.66], [6.19, 10.09, 8.0], [0.38, 9.62, 3.34], [3.51, 6.94, 4.55], [9.96, 9.14, 7.66], [6.5, 6.9, 1.93], [7.31, 8.33, 6.05], [3.79, 10.02, 0.19], [3.27, 1.58, 4.94], [2.45, 3.32, 10.43], [6.71, 5.69, 7.33]], "Y": [[7.56, 2.46, 7.04], [0.23, 1.92, 4.94], [4.05, 6.49, 9.75], [8.24, 7.21, 9.3], [1.92, 0.31, 8.01], [8.81, 0.54, 9.78], [9.09, 4.58, 3.51], [0.94, 0.53, 0.89], [5.81, 9.77, 3.88]]}}, "density": {"method": "The volume that VASP's r²SCAN+rVV10 gave after the learned potential's quench.", "known_error": "It was 4% from the measured density (root mean square) in 45 oxide glasses and dense films.", "g_per_cm3": 3.38}, "thermal_conductivity": {"method": "Calculated by the harmonic theory of Allen and Feldman, in r²SCAN+rVV10 without spin, by our plane-wave PAW DFT code. That relaxed the cell's atoms again at its volume, to 0.003 eV/Å, and found its force constants by perturbation theory, at 500 eV and Γ. They were interpolated to 4×4×4 wavevectors, with the long-ranged forces of the Born charges. A mode's diffusivity sums its couplings to the others by the heat flux, and we gave that sum's delta function a Gaussian's standard deviation of 1.4 meV, which is four spacings of the lower half of the modes. The modes have Bose–Einstein statistics, and the structure is frozen at every temperature. Anharmonicity, the long free paths of sound waves, any electrons' heat and a film's interfaces are left out.", "known_error": "It usually reads low, and it failed its check on films. For about 55 bulk oxide glasses at room temperature, it gave a median 0.8 of the measured value, and 0.65 to 1.1 for eight in ten. About a quarter of those were measured as diffusivities, which we multiplied by our own heat capacities. For 19 oxide and nitride films the median was 0.8 too, but that range was 0.5 to 1.6, and it predicted the changes between one laboratory's films no better than assuming none. In–Zn and In–Ga–Zn oxides read 0.45 to 0.75, and no oxide of Hf or Zr could be checked. Other temperatures are nearly unchecked, and the cold values can be much lower still, as Si₃N₄'s was at 100 K.", "at_300_k_w_per_m_k": 0.9, "along_x_y_and_z_at_300_k_w_per_m_k": [0.863, 0.954, 0.883], "by_temperature_w_per_m_k": {"100 K": 0.426, "150 K": 0.609, "200 K": 0.739, "250 K": 0.832, "300 K": 0.9, "400 K": 0.989, "500 K": 1.04, "600 K": 1.07}}, "dielectric_response": {"method": "Perturbation theory in r²SCAN+rVV10 by our DFT code, on a shifted 2×2×2 mesh, with the ions' part from the harmonic modes at Γ. One soft mode can dominate that part in a cell.", "known_error": "These weren't themselves checked against measurements. In 356 oxide cells both constants were a median 2% above those of a method in VASP, whose static constant erred by about 25% against measured oxides. That one was 1.6 to 1.8 times too high for five of nine films with much La or Zr, and only 0.4 to 0.6 of the four highest measured constants, those of Nb₂O₅, SrTa₂O₆, LaLuO₃ and a bismuth borate.", "electronic_dielectric_constant": 2.83, "static_dielectric_constant": 8.1, "mean_born_charges_e": {"Al": 2.7, "O": -1.86, "Si": 3.15, "Y": 3.61}}, "run_times": ["r²SCAN+rVV10 relaxation, perturbation theory with a field and Allen–Feldman sums in our DFT code (98 atoms): 397 s on 16 vCPUs (AMD EPYC)."]}